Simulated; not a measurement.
{"material": "amorphous Ti₅₃Nb₃₇La₁₀ oxide", "family": "optical oxide films and glasses", "design": {"base": "Ti", "second": "La", "second_percent": 10, "third": "Nb", "third_percent": 37, "fourth": null, "fourth_percent": 0}, "nominal_atomic_percent": {"La": 3.19, "Nb": 11.8, "O": 68.1, "Ti": 16.91}, "method": "One cell of this glass, which learned potentials quenched from the melt and DFT then relaxed. One cell's values scatter about the glass's. Springs kept the hot anions from pairing. So fast a quench leaves more disorder than a real glass has, and the composition may really crystallise or unmix. VASP then calculated the cells in r²SCAN+rVV10 at one k-point, without spin. A cell counts as relaxed if no force is over 0.15 eV/Å. A learned potential proposes how the ions follow a strain or a field, and directions in which it slides are pinned. That can leave one cell's modulus a fifth too high. The moduli are Voigt's averages, an upper bound. Neighbours are counted within 1.32 times the cation's usual distance to its three nearest anions, and their means are over the cations. The mean bond length averages each kind of bond's median. The formation energy is from the elements' crystals and molecules, whose runs had their own cutoff and k-meshes, with no correction. The electrons' responses are plain r²SCAN's. The spectrum is of independent electrons on a finer mesh, with the empty bands raised by HSE06's shift. Tauc's line is fitted where α is 30,000 to 200,000 per cm, and no gap is given where it ends well below the cells' lowest transitions. The index is at 633 nm, from ε∞ in a finite field, with that spectrum's dispersion.", "check_against_measurements": {"summary": "Against measurements on dense films and bulk glasses of oxides and oxynitrides, this method's mean error, and its root-mean-square error in a change, were: density 1% low and 5% (45 cases); Young's modulus 18% low and 21% (29 cases); index 1% high and 3% (34 cases); dielectric constant κ 3% low and 37% (76 cases); Tauc gap 13% low and 23% (31 cases, and 1 with no value). Over amorphous materials of all sorts, they were 1% high and 2% for 50 bond lengths, and 1% high and 13% for 53 coordination numbers. No formation energy or thermal conductivity was compared.", "properties": {"density": {"bar": "met", "least_change_taken_as_resolved": "12%"}, "Young's modulus": {"bar": "missed, with an error in a change of 21% (23% among films), against a bar of 11% and 64% for predicting no change", "least_change_taken_as_resolved": "26%"}, "refractive index": {"bar": "missed, with an error in a change of 4.1% among films, against a bar of 3.5% and 19% for predicting no change", "least_change_taken_as_resolved": "7%"}, "dielectric constant κ": {"bar": "missed, with an error in a change of 37% (45% among films), against a bar of 15% and 90% for predicting no change", "least_change_taken_as_resolved": "57%"}, "Tauc gap": {"bar": "missed, with an error in a change of 23%, against a bar of 9% and 39% for predicting no change", "least_change_taken_as_resolved": "26%"}, "mean bond length": {"bar": "missed, with an error in a change of 2.7% among films, against a bar of 2% and 22% for predicting no change", "least_change_taken_as_resolved": "4%"}, "mean coordination number": {"bar": "missed, with an error in a change of 13% (15% among films), against a bar of 10% and 69% for predicting no change", "least_change_taken_as_resolved": "17%"}}}, "atoms_in_the_cell": {"La": 4, "Nb": 12, "O": 70, "Ti": 17}, "density_g_per_cm3": 4.499, "youngs_modulus_gpa": 108.893, "mean_coordination": 6.0, "mean_bond_length_angstrom": 2.047, "formation_energy_ev_per_atom": -3.182, "static_dielectric_constant": 30.69, "refractive_index": 2.258, "tauc_gap_ev": 4.154, "bulk_modulus_gpa": 88.616, "shear_modulus_gpa": 42.037, "electronic_dielectric_constant": 4.83, "hse06_gap_between_levels_at_gamma_ev": 4.268, "failures": [], "structure_from_the_learned_potential": {"cubic_cell_side_angstrom": 11.024, "positions_angstrom": {"La": [[1.807, 3.518, 5.04], [10.837, 9.479, 3.353], [3.075, 9.243, 9.119], [0.016, 3.657, 0.291]], "Nb": [[0.426, 7.784, 10.678], [9.431, 3.471, 7.066], [10.574, 9.541, 7.241], [1.328, 5.677, 7.801], [1.613, 2.435, 8.371], [4.042, 0.93, 3.521], [5.201, 8.411, 4.629], [2.716, 10.714, 6.011], [5.826, 6.86, 10.464], [5.888, 0.389, 8.175], [7.409, 9.591, 1.839], [0.315, 10.964, 0.219]], "O": [[3.067, 2.053, 9.378], [0.091, 2.699, 6.813], [3.466, 2.837, 3.363], [2.196, 10.902, 10.842], [0.418, 1.401, 9.557], [6.03, 6.671, 7.112], [9.361, 5.064, 2.4], [1.286, 5.937, 5.729], [0.512, 9.209, 9.485], [5.213, 4.485, 2.293], [2.344, 1.43, 6.778], [2.306, 0.813, 4.388], [4.251, 10.358, 4.689], [9.741, 0.121, 7.929], [7.347, 0.966, 9.276], [9.999, 4.537, 5.119], [2.452, 6.932, 8.302], [5.361, 2.082, 7.562], [9.338, 7.58, 10.584], [10.959, 6.265, 1.044], [10.075, 9.864, 5.566], [6.935, 8.715, 0.131], [6.121, 9.272, 3.076], [0.034, 7.639, 6.907], [9.042, 8.507, 8.077], [2.256, 7.826, 0.186], [0.106, 6.458, 9.348], [5.544, 4.075, 5.773], [7.143, 5.856, 0.94], [4.717, 0.104, 9.908], [0.007, 9.175, 0.994], [9.256, 10.317, 10.384], [4.006, 0.483, 1.775], [8.827, 2.268, 3.143], [2.81, 5.309, 1.224], [1.02, 4.098, 9.261], [5.789, 6.605, 4.489], [3.788, 7.975, 5.849], [7.297, 4.746, 4.235], [9.715, 1.511, 0.318], [1.743, 9.131, 4.852], [4.763, 7.757, 9.357], [4.656, 2.785, 0.512], [8.36, 6.83, 6.115], [8.881, 10.631, 2.493], [2.119, 2.583, 0.816], [10.348, 7.085, 4.105], [7.44, 7.022, 9.208], [4.801, 7.258, 1.019], [9.147, 5.007, 10.423], [4.132, 10.502, 7.318], [5.634, 1.66, 4.305], [6.89, 0.305, 1.234], [6.797, 0.435, 6.509], [3.402, 5.396, 4.348], [0.876, 4.247, 2.918], [0.516, 0.431, 1.902], [1.483, 9.982, 7.289], [5.506, 5.034, 10.246], [1.537, 7.15, 2.937], [2.343, 4.103, 7.274], [7.497, 2.966, 0.923], [6.617, 8.93, 5.776], [3.752, 7.875, 3.326], [8.12, 2.753, 5.874], [8.631, 7.979, 2.114], [9.259, 2.8, 8.776], [6.769, 9.489, 8.471], [10.249, 5.272, 7.51], [7.898, 4.788, 7.646]], "Ti": [[8.328, 1.411, 1.626], [3.674, 1.156, 10.938], [7.231, 8.054, 7.225], [6.919, 5.408, 6.243], [10.182, 6.479, 5.792], [8.784, 3.964, 3.828], [9.156, 6.081, 9.088], [5.087, 4.921, 4.12], [9.158, 1.037, 9.376], [3.329, 3.599, 1.63], [2.423, 7.402, 4.73], [8.164, 9.004, 9.741], [3.143, 7.035, 1.657], [8.809, 6.45, 1.147], [0.165, 5.867, 2.849], [6.325, 2.129, 5.944], [6.135, 4.09, 0.737]]}}, "structure_relaxed_by_dft": {"cubic_cell_side_angstrom": 10.998, "positions_angstrom": {"La": [[1.77, 3.457, 5.011], [10.776, 9.433, 3.349], [3.053, 9.249, 9.116], [0.04, 3.668, 0.296]], "Nb": [[0.411, 7.771, 10.656], [9.405, 3.455, 7.049], [10.57, 9.49, 7.268], [1.321, 5.665, 7.794], [1.637, 2.43, 8.343], [4.056, 0.935, 3.497], [5.2, 8.41, 4.608], [2.727, 10.635, 5.976], [5.807, 6.852, 10.426], [5.86, 0.388, 8.167], [7.388, 9.58, 1.811], [0.328, 10.981, 0.265]], "O": [[3.083, 2.065, 9.364], [0.072, 2.674, 6.788], [3.487, 2.844, 3.35], [2.196, 10.896, 10.819], [0.422, 1.398, 9.535], [5.986, 6.675, 7.097], [9.326, 5.079, 2.408], [1.27, 5.91, 5.7], [0.499, 9.181, 9.439], [5.19, 4.515, 2.263], [2.306, 1.351, 6.807], [2.34, 0.839, 4.409], [4.267, 10.334, 4.654], [9.709, 0.085, 7.949], [7.334, 0.964, 9.254], [9.974, 4.527, 5.107], [2.468, 6.89, 8.297], [5.35, 2.073, 7.521], [9.314, 7.578, 10.562], [10.916, 6.26, 1.04], [10.053, 9.79, 5.59], [6.913, 8.696, 0.115], [6.108, 9.241, 3.056], [0.05, 7.577, 6.928], [9.027, 8.44, 8.074], [2.249, 7.815, 0.176], [0.096, 6.436, 9.328], [5.504, 4.06, 5.752], [7.113, 5.857, 0.929], [4.72, 0.101, 9.881], [0.034, 9.176, 0.994], [9.227, 10.302, 10.414], [3.992, 0.443, 1.762], [8.873, 2.273, 3.138], [2.776, 5.297, 1.203], [1.034, 4.1, 9.243], [5.753, 6.591, 4.488], [3.756, 7.991, 5.836], [7.251, 4.726, 4.219], [9.711, 1.533, 0.333], [1.732, 9.122, 4.801], [4.752, 7.762, 9.325], [4.655, 2.774, 0.524], [8.325, 6.785, 6.111], [8.858, 10.629, 2.477], [2.124, 2.563, 0.807], [10.306, 7.066, 4.101], [7.415, 7.014, 9.177], [4.791, 7.244, 1.015], [9.111, 5.013, 10.414], [4.152, 10.461, 7.296], [5.666, 1.649, 4.251], [6.867, 0.317, 1.216], [6.803, 0.426, 6.488], [3.37, 5.418, 4.302], [0.857, 4.224, 2.89], [0.536, 0.468, 1.95], [1.498, 9.89, 7.255], [5.48, 5.021, 10.207], [1.517, 7.147, 2.914], [2.332, 4.056, 7.226], [7.481, 2.971, 0.956], [6.62, 8.916, 5.751], [3.737, 7.872, 3.312], [8.109, 2.752, 5.825], [8.628, 7.987, 2.107], [9.231, 2.801, 8.767], [6.77, 9.477, 8.438], [10.21, 5.245, 7.494], [7.851, 4.757, 7.642]], "Ti": [[8.317, 1.416, 1.635], [3.68, 1.16, 10.928], [7.212, 8.036, 7.209], [6.855, 5.38, 6.254], [10.149, 6.451, 5.786], [8.75, 3.958, 3.825], [9.12, 6.07, 9.058], [5.062, 4.907, 4.1], [9.149, 1.044, 9.372], [3.321, 3.602, 1.62], [2.422, 7.368, 4.712], [8.148, 9.01, 9.714], [3.138, 7.027, 1.652], [8.784, 6.444, 1.144], [0.162, 5.857, 2.848], [6.338, 2.092, 5.91], [6.122, 4.097, 0.726]]}}, "run_times": ["melt and quench on the learned potential PET-MAD-S 1.6 (with VASP's single points, to correct its pressure), 6 runs (97 to 104 atoms): 5,850 to 11,048 s each on 4 vCPUs (AMD EPYC, Intel Xeon).", "r²SCAN+rVV10 relaxation in VASP, 6 runs (97 to 104 atoms): 570 to 3,214 s each on 16 vCPUs (AMD EPYC, Intel Xeon).", "r²SCAN response to a field in VASP, 4 runs (97 to 103 atoms): 2,049 to 3,425 s each on 16 vCPUs (AMD EPYC, Intel Xeon).", "r²SCAN+rVV10 force constants in VASP, 4 runs (97 to 103 atoms): 931 to 1,347 s each on 16 vCPUs (AMD EPYC, Intel Xeon).", "r²SCAN+rVV10 elastic constants in VASP, 6 runs (97 to 104 atoms): 1,374 to 2,875 s each on 16 vCPUs (AMD EPYC).", "HSE06 levels in VASP, 4 runs (97 to 103 atoms): 336 to 572 s each on 16 vCPUs (AMD EPYC, Intel Xeon).", "r²SCAN optical spectrum in VASP, 4 runs (97 to 103 atoms): 899 to 1,443 s each on 16 vCPUs (AMD EPYC).", "r²SCAN response to a field in VASP (again, by damped steps, as the Born charges had missed their sum rule), 2 runs (100 to 103 atoms): 5,085 to 5,780 s each on 16 vCPUs (AMD EPYC)."]}